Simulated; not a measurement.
{"series": "Ions by the loss of Br from MBr2(CO)3, in the gas", "what_changes": "the central atom, M", "about": "These values are gathered from the members' own records, and the series may have further members that aren't given here. A pair of members is compared in the methods that have both. The methods disagree on it if two put it in opposite orders, each by more than any stated margin, and it's otherwise too close to tell if one is within that margin. Signs are counted likewise. A percentage is null where the mean size is within the margin. Agreement between methods doesn't show that they're right.", "quantities": [{"quantity": "the threshold at 0 K of dissociative attachment, with the electron on what is lost, in eV", "methods_and_checks": ["A threshold is the least energy that an electron has to bring for the parts at rest, with no barrier or resonance calculated, and a negative one means that the step gives out energy. Single points in PySCF, in a triple-zeta basis with diffuse functions (quadruple zeta for CCSD(T)), on ωB97X-D3(BJ) structures, with a shared spin–orbit shift and, unless the value is vertical, zero-point energy. A member may never have been made. Each ion has the lowest form that any start reached. Other isomers weren't searched for, and may lie lower. Thresholds of attachment aren't checked against measurements."], "members": [{"member": "e⁻ + MoBr2(CO)3 → MoBr(CO)3 + Br⁻", "note": "The methods disagree on the spin of MoBr2(CO)3: the triplet is lower in ωB97M-V, by up to 0.08 eV. The relaxed MoBr2(CO)3 is taken as the singlet in every method.", "ωB97M-V": -0.76, "PBE0-D3(BJ)": -0.68, "r²SCAN-D4": -0.7, "B2GP-PLYP-D3(BJ)": -0.61}, {"member": "e⁻ + RuBr2(CO)3 → RuBr(CO)3 + Br⁻", "ωB97M-V": -0.92, "PBE0-D3(BJ)": -0.74, "r²SCAN-D4": -0.62, "B2GP-PLYP-D3(BJ)": -0.62}], "agreement": {"margin": 0.05, "all methods": {"on_each_member's_sign": {"agree": 2, "disagree": 0}, "on_each_pair's_order": {"agree": 0, "disagree": 1}}, "PBE0-D3(BJ) against ωB97M-V": {"on_each_member's_sign": {"agree": 2, "disagree": 0}, "on_each_pair's_order": {"agree": 1, "disagree": 0}, "mean_difference": 0.13, "mean_absolute_difference_as_percent_of_the_mean_size": 15.5, "mean_absolute_difference_in_changes_between_members_as_percent_of_their_mean_size": 62.5}, "r²SCAN-D4 against ωB97M-V": {"on_each_member's_sign": {"agree": 2, "disagree": 0}, "on_each_pair's_order": {"agree": 0, "disagree": 1}, "mean_difference": 0.18, "mean_absolute_difference_as_percent_of_the_mean_size": 21.4, "mean_absolute_difference_in_changes_between_members_as_percent_of_their_mean_size": 150.0}, "B2GP-PLYP-D3(BJ) against ωB97M-V": {"on_each_member's_sign": {"agree": 2, "disagree": 0}, "on_each_pair's_order": {"agree": 0, "disagree": 0, "too_close_to_tell": 1}, "mean_difference": 0.225, "mean_absolute_difference_as_percent_of_the_mean_size": 26.8, "mean_absolute_difference_in_changes_between_members_as_percent_of_their_mean_size": 93.7}}}, {"quantity": "the threshold at 0 K of dissociative ionisation, in eV", "methods_and_checks": ["A threshold is the least energy that an electron has to bring for the parts at rest, with no barrier or resonance calculated, and a negative one means that the step gives out energy. Single points in PySCF, in a triple-zeta basis with diffuse functions (quadruple zeta for CCSD(T)), on ωB97X-D3(BJ) structures, with a shared spin–orbit shift and, unless the value is vertical, zero-point energy. A member may never have been made. Each ion has the lowest form that any start reached. Other isomers weren't searched for, and may lie lower. The check that follows covers only the members that are marked as within it. On 16 measured thresholds of dissociative ionisation (of halomethanes, three hydrides and three carbonyls), ωB97M-V is off by a mean of 0.25 eV (2.1%), which passes the limit of 3% that was set beforehand, as do its trends."], "members": [{"member": "e⁻ + MoBr2(CO)3 → MoBr(CO)3⁺ + Br + 2 e⁻", "note": "The methods disagree on the spin of MoBr2(CO)3: the triplet is lower in ωB97M-V, by up to 0.08 eV. The relaxed MoBr2(CO)3 is taken as the singlet in every method. ωB97M-V lies 0.35 eV outside the other functionals' range for this value, so the main value is unsure. In smaller compounds of transition metals where it did so, CCSD(T) usually lay towards the others.", "ωB97M-V": 10.59, "PBE0-D3(BJ)": 10.94, "r²SCAN-D4": 11.09, "B2GP-PLYP-D3(BJ)": 11.07}, {"member": "e⁻ + RuBr2(CO)3 → RuBr(CO)3⁺ + Br + 2 e⁻", "ωB97M-V": 10.34, "PBE0-D3(BJ)": 10.49, "r²SCAN-D4": 10.59, "B2GP-PLYP-D3(BJ)": 10.57}], "agreement": {"margin": 0.05, "all methods": {"on_each_member's_sign": {"agree": 2, "disagree": 0}, "on_each_pair's_order": {"agree": 1, "disagree": 0}}, "PBE0-D3(BJ) against ωB97M-V": {"on_each_member's_sign": {"agree": 2, "disagree": 0}, "on_each_pair's_order": {"agree": 1, "disagree": 0}, "mean_difference": 0.25, "mean_absolute_difference_as_percent_of_the_mean_size": 2.4, "mean_absolute_difference_in_changes_between_members_as_percent_of_their_mean_size": 80.0}, "r²SCAN-D4 against ωB97M-V": {"on_each_member's_sign": {"agree": 2, "disagree": 0}, "on_each_pair's_order": {"agree": 1, "disagree": 0}, "mean_difference": 0.375, "mean_absolute_difference_as_percent_of_the_mean_size": 3.6, "mean_absolute_difference_in_changes_between_members_as_percent_of_their_mean_size": 100.0}, "B2GP-PLYP-D3(BJ) against ωB97M-V": {"on_each_member's_sign": {"agree": 2, "disagree": 0}, "on_each_pair's_order": {"agree": 1, "disagree": 0}, "mean_difference": 0.355, "mean_absolute_difference_as_percent_of_the_mean_size": 3.4, "mean_absolute_difference_in_changes_between_members_as_percent_of_their_mean_size": 100.0}}}, {"quantity": "the threshold at 0 K of dissociative attachment, with the electron on what remains, in eV", "methods_and_checks": ["A threshold is the least energy that an electron has to bring for the parts at rest, with no barrier or resonance calculated, and a negative one means that the step gives out energy. Single points in PySCF, in a triple-zeta basis with diffuse functions (quadruple zeta for CCSD(T)), on ωB97X-D3(BJ) structures, with a shared spin–orbit shift and, unless the value is vertical, zero-point energy. A member may never have been made. Each ion has the lowest form that any start reached. Other isomers weren't searched for, and may lie lower. Thresholds of attachment aren't checked against measurements."], "members": [{"member": "e⁻ + MoBr2(CO)3 → MoBr(CO)3⁻ + Br", "note": "The methods disagree on the spin of MoBr2(CO)3: the triplet is lower in ωB97M-V, by up to 0.08 eV. The relaxed MoBr2(CO)3 is taken as the singlet in every method.", "ωB97M-V": -0.78, "PBE0-D3(BJ)": -0.9, "r²SCAN-D4": -0.91, "B2GP-PLYP-D3(BJ)": -1.09}, {"member": "e⁻ + RuBr2(CO)3 → RuBr(CO)3⁻ + Br", "ωB97M-V": -0.27, "PBE0-D3(BJ)": -0.28, "r²SCAN-D4": -0.29, "B2GP-PLYP-D3(BJ)": -0.64}], "agreement": {"margin": 0.05, "all methods": {"on_each_member's_sign": {"agree": 2, "disagree": 0}, "on_each_pair's_order": {"agree": 1, "disagree": 0}}, "PBE0-D3(BJ) against ωB97M-V": {"on_each_member's_sign": {"agree": 2, "disagree": 0}, "on_each_pair's_order": {"agree": 1, "disagree": 0}, "mean_difference": -0.065, "mean_absolute_difference_as_percent_of_the_mean_size": 12.4, "mean_absolute_difference_in_changes_between_members_as_percent_of_their_mean_size": 21.6}, "r²SCAN-D4 against ωB97M-V": {"on_each_member's_sign": {"agree": 2, "disagree": 0}, "on_each_pair's_order": {"agree": 1, "disagree": 0}, "mean_difference": -0.075, "mean_absolute_difference_as_percent_of_the_mean_size": 14.3, "mean_absolute_difference_in_changes_between_members_as_percent_of_their_mean_size": 21.6}, "B2GP-PLYP-D3(BJ) against ωB97M-V": {"on_each_member's_sign": {"agree": 2, "disagree": 0}, "on_each_pair's_order": {"agree": 1, "disagree": 0}, "mean_difference": -0.34, "mean_absolute_difference_as_percent_of_the_mean_size": 64.8, "mean_absolute_difference_in_changes_between_members_as_percent_of_their_mean_size": 11.8}}}]}